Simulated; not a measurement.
{"formula": "V2S3", "space_group": "P-1", "property": "surface energy and work function", "of": {"face": "(1 1 -1)", "termination": "3 S, with 4 V at 0.24 Å beneath it as cut"}, "method": {"name": "r²SCAN on a slab", "program": "dft", "known_error": "In our r²SCAN tests on four faces of Fe and Ni, work functions were 0.25 to 1.0 eV too low, and Fe's mean surface energy matched measurement; other magnets' are untested."}, "notes": ["The slab was started in the crystal's magnetic order, and no other was tried at the face.", "The surface stress is rough: in our test on one face of a metal, it went from 0.8 to 1.9 N/m with the mesh and the thickness.", "The moments are sizes, for each element's outermost atoms, however deep those lie. Each is within a sphere whose radius is about 0.4 of its atom's shortest bond, so a change in that bond at the face changes the value by that alone.", "The cut breaks 12.0 V–S (2.40 to 2.43 Å) and 2.4 V–V (2.95 Å) bonds per nm², for the two new faces together.", "The slab is bare and stoichiometric. A learned potential (PET-OMat) chose its cut and starting positions, from which r²SCAN relaxed it. A reconstruction may have been missed, and no other thickness was tried.", "The remaining notes are on the crystal's structure and ground state.", "Without a U, r²SCAN can turn an insulating sulfide or selenide with moments into a metal, as r²SCAN did GaV₄S₈ in our tests, though most such metals had no gap in HSE06 either.", "r²SCAN can give a metal moments that are too large, or that the real one lacks, and can choose the wrong order.", "r²SCAN's large moments on V made several metals' volumes over 5% too large in our tests."], "caution": "The crystal's structure or ground state is in some doubt; see the notes after the results.", "structure": {"cell": {"a": 5.995, "b": 6.615, "c": 8.816, "alpha": 99.78, "beta": 90.2, "gamma": 90.03}, "sites": [["V", "2i", 0.2323, 0.1001, 0.0758], ["V", "2i", 0.2357, 0.7471, 0.7454], ["V", "2i", 0.243, 0.4126, 0.4284], ["V", "2i", 0.2609, 0.7556, 0.2484], ["S", "2i", 0.0751, 0.0828, 0.8286], ["S", "2i", 0.0854, 0.4253, 0.1718], ["S", "2i", 0.0875, 0.7512, 0.4972], ["S", "2i", 0.4106, 0.7667, 0.9971], ["S", "2i", 0.4183, 0.0933, 0.3239], ["S", "2i", 0.4216, 0.4228, 0.668]], "relaxed_in": "r²SCAN", "starting_structure": "a calculated one from the Open Quantum Materials Database", "slab": {"atoms": 120, "thickness_A": 12.4, "surface_cell": {"a": 10.08, "b": 16.86, "gamma": 78.6}}}, "values": {"surface_energy_J_per_m2": 0.62, "work_function_eV": 5.04, "tensile_surface_stress_averaged_over_directions_N_per_m": 0.5, "outer_atoms_move_out_from_slab_middle_A": {"S": 0.09}, "moment_within_spheres_of_topmost_atoms_μB": {"V": {"least": 1.23, "greatest": 1.9}}, "their_moment_within_spheres_in_the_crystal_μB": {"V": 1.63}}, "ground_state": {"method": "r²SCAN", "program": "dft", "energy_above_hull_meV_per_atom": 18, "magnetic_order": "antiferromagnetic", "kind_of_order_is_decided_in_this_method": false}, "notes_on_the_results": {"notes": ["Another cut of this face gives 0.63 J/m².", "The remaining notes are on the crystal's structure and ground state.", "The crystal's relaxation began in space group R-3 with 10 atoms in the primitive cell, and didn't keep that symmetry.", "The magnetic order is undecided, since the states that were compared may fill their orbitals differently.", "Against the structure on which the magnetic orders were first compared, the lowest one's relaxation strains the crystal by up to 3.4% and shifts atoms by up to 0.17 Å."]}, "run_times": {"this_property": ["The learned potential PET-OMat, first guess at the structure, which DFT may not use (40 atoms): 13 s on 4 vCPUs (Intel Xeon).", "The learned potential PET-OMat, screening and relaxations of candidate slabs, 4 runs: from 2.0 min (at most 96 atoms, 1 face) to 8.3 min (at most 159 atoms, 8 faces) on 16 vCPUs (AMD EPYC), summing to 17 min.", "r²SCAN relaxation in a fixed cell, 5 runs (spin-polarised, cell with vacuum): from 4.0 min (80 atoms, 20 k-points, 7 steps) to 10 min (80 atoms, 20 k-points, 12 steps) on 16 vCPUs (AMD EPYC), summing to 35 min.", "r²SCAN single point, 8 runs (spin-polarised): from 3.8 min (80 atoms, 35 k-points, cell with vacuum) to 8.0 min (120 atoms, 24 k-points, cell with vacuum) on 16 vCPUs (AMD EPYC), summing to 44 min.", "Together these used 25 vCPU-hours.", "These runs were for 5 cuts of its faces together."]}}